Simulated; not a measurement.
{"formula": "YCr2Si2", "space_group": "I4/mmm", "property": "phonon spectrum", "method": {"name": "harmonic phonons by finite displacements in r²SCAN", "program": "The DFT code for the forces and phonopy 4.13 for the interpolation, with our own scripts for the force constants and sums", "known_error": "In our tests on crystals that r²SCAN makes magnetic metals, the highest optical frequency at Γ, without any longitudinal shift, was typically 4% from the measured one and at worst 19% (12 crystals), but it gave a stable ferromagnet (hcp Co) a large imaginary mode in two programs."}, "notes": ["The force constants are from frozen waves at 10 distinct wavevectors, on a superlattice that is at least 11 Å across.", "The electrons are smeared by 0.15 eV, which weakens any anomaly that comes from the Fermi surface.", "The sums over the modes are given whether or not the crystal survives to each temperature, and leave out anharmonicity, thermal expansion, the electrons' part and the spins' part.", "The k-points can move a metal's low modes far: in our tests a denser mesh raised one by half in one metal, and made a large imaginary one real in another.", "An instability that the Fermi surface causes between the calculated wavevectors could be missed, as could a weak one to a uniform strain.", "The Debye temperature is that of a Debye spectrum with the same mean frequency, and can lie far from the usual one, which rests on the sound waves.", "The dispersion's lines are in the reciprocal axes of the conventional cell, and run from Γ up to the wave that doubles the primitive cell. A point with * is interpolated, which is least sure for the lowest branches, and can make a real mode imaginary.", "Wavevectors q are in the reciprocal axes of the conventional cell.", "The remaining notes are on the crystal's structure and ground state.", "r²SCAN can give a metal moments that are too large, or that the real one lacks, and can choose the wrong order.", "r²SCAN's large moments on Cr made several metals' volumes over 5% too large in our tests."], "structure": {"cell": {"a": 3.981, "c": 10.702}, "sites": [["Y", "2a", 0, 0, 0], ["Cr", "4d", 0, 0.5, 0.25], ["Si", "4e", 0, 0, 0.3886]], "relaxed_in": "r²SCAN", "starting_structure": "a calculated one from the Materials Project"}, "values": {"has_imaginary_modes": false, "highest_frequency_cm-1": 439, "optical_frequencies_at_gamma_cm-1": [152, 152, 176, 176, 176, 256, 336, 336, 339, 339, 346, 400], "frequencies_at_zone_boundary_cm-1": {"q = (1/2, 1/2, 0)": [101, 141, 150, 158, 182, 203, 203, 207, 211, 291, 295, 336, 343, 355, 438], "q = (0, 0, 1)": [112, 112, 124, 124, 132, 181, 181, 203, 267, 271, 326, 326, 344, 344, 439], "q = (1/2, 0, 1/2)": [136, 137, 142, 144, 162, 163, 197, 213, 226, 313, 326, 332, 337, 348, 429]}, "dispersion_cm-1": {"(ζ, 0, 0)": {"ζ = 0": [0, 0, 0, 152, 152, 176, 176, 176, 256, 336, 336, 339, 339, 346, 400], "ζ = 1/4*": [77, 86, 116, 153, 160, 172, 174, 187, 244, 332, 335, 336, 337, 344, 412], "ζ = 1/2": [134, 139, 147, 149, 160, 162, 191, 216, 222, 311, 332, 336, 337, 342, 429], "ζ = 3/4*": [114, 130, 131, 136, 162, 171, 189, 206, 250, 275, 328, 339, 340, 342, 438], "ζ = 1": [112, 112, 124, 124, 132, 181, 181, 203, 267, 271, 326, 326, 344, 344, 439]}, "(ζ, ζ, 0)": {"ζ = 0": [0, 0, 0, 152, 152, 176, 176, 176, 256, 336, 336, 339, 339, 346, 400], "ζ = 1/8*": [45, 61, 90, 154, 166, 173, 173, 176, 250, 332, 333, 338, 338, 348, 407], "ζ = 1/4": [93, 110, 142, 153, 163, 178, 184, 190, 235, 318, 318, 336, 345, 347, 422], "ζ = 3/8*": [112, 130, 149, 152, 180, 187, 201, 202, 219, 300, 302, 337, 344, 352, 434], "ζ = 1/2": [101, 141, 150, 158, 182, 203, 203, 207, 211, 291, 295, 336, 343, 355, 438]}, "(0, 0, ζ)": {"ζ = 0": [0, 0, 0, 152, 152, 176, 176, 176, 256, 336, 336, 339, 339, 346, 400], "ζ = 1/4*": [33, 33, 51, 152, 152, 176, 176, 177, 258, 333, 334, 334, 340, 340, 409], "ζ = 1/2": [65, 65, 95, 148, 148, 176, 176, 182, 261, 309, 332, 332, 342, 342, 424], "ζ = 3/4*": [93, 93, 123, 137, 137, 179, 179, 193, 265, 284, 328, 328, 344, 344, 435], "ζ = 1": [112, 112, 124, 124, 132, 181, 181, 203, 267, 271, 326, 326, 344, 344, 439]}}, "density_of_states": {"bin_width_cm-1": 25, "percent_of_modes": [0, 0, 1, 2, 7, 11, 15, 12, 7, 4, 1, 4, 6, 23, 1, 0, 1, 5]}, "mean_frequency_cm-1": 237, "mean_frequency_by_element_cm-1": {"Y": 150, "Cr": 210, "Si": 308}, "debye_temperature_of_the_mean_frequency_K": 455, "widest_gap_cm-1": 45, "branch_groups": [{"branches": 14, "range_cm-1": [0, 355], "kinetic_energy_percent": {"Cr": 42, "Si": 36, "Y": 21}}, {"branches": 1, "range_cm-1": [400, 439], "kinetic_energy_percent": {"Si": 92}}], "zero_point_energy_meV_per_atom": 44.1, "vibrational_free_energy_meV_per_atom": {"50 K": 44, "100 K": 42, "200 K": 30, "298 K": 8, "600 K": -99, "1000 K": -300}, "vibrational_entropy_J_per_K_mol_atoms": {"50 K": 1.2, "100 K": 6.2, "200 K": 17.0, "298 K": 25.4, "600 K": 41.7, "1000 K": 54.2}, "isochoric_heat_capacity_J_per_K_mol_atoms": {"50 K": 3.6, "100 K": 11.4, "200 K": 19.4, "298 K": 22.1, "600 K": 24.2, "1000 K": 24.7}, "isochoric_specific_heat_at_298_K_J_per_g_K": 0.444, "mean_on_site_force_constant_N_per_m": {"Y": 125, "Cr": 152, "Si": 170}, "rms_displacement_along_one_axis_at_298_K_Å": {"Y": 0.069, "Cr": 0.072, "Si": 0.073}, "rms_displacement_along_one_axis_at_0_K_Å": {"Y": 0.037, "Cr": 0.042, "Si": 0.048}, "rms_displacement_by_axis_at_298_K_Å": {"Y": {"c": 0.071, "perpendicular to c": 0.067}, "Cr": {"c": 0.063, "perpendicular to c": 0.077}, "Si": {"c": 0.071, "perpendicular to c": 0.074}}}, "ground_state": {"method": "r²SCAN", "program": "dft", "energy_above_hull_meV_per_atom": 0, "magnetic_order": "antiferromagnetic"}, "notes_on_the_results": {"notes": ["The zone's boundary is listed only where a wave doubles the cell. The softest mode there has 55% of its kinetic energy on Cr, 24% on Si and 22% on Y. Cr moves furthest.", "The forces are those of its calculated antiferromagnetic order at 0 K."]}, "run_times": {"this_property": ["r²SCAN single point (5 atoms, 2,048 k-points, spin-polarised): 31 s on 4 vCPUs (AMD EPYC).", "r²SCAN single point, 35 runs (spin-polarised): from 39 s (5 atoms, 2,048 k-points) to 6.4 min (20 atoms, 512 k-points) on 16 vCPUs, summing to 1.8 h.", "phonopy, phonon spectrum and thermal properties from given force constants (5 atoms): 2 s on 4 vCPUs (AMD EPYC).", "phonopy, phonon density of states from given force constants (5 atoms): 1 s on 4 vCPUs (AMD EPYC).", "phonopy, phonon dispersion from given force constants (5 atoms): 2 s on 4 vCPUs (AMD EPYC).", "Together these used 29 vCPU-hours."]}}